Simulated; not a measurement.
{"formula": "Ag2GeS3", "space_group": "Cmc2_1", "property": "band gap under pressure", "method": {"name": "r²SCAN, from cells of slightly less and more volume with the shape and atoms relaxed, at 0 K", "program": "dft", "known_error": "In our tests of r²SCAN on nine mostly stiff crystals without moments, the gap's dE/d ln V was on average 1.0 eV from the measured one and its dE/dP 7 meV per GPa, though a soft crystal's error per GPa can be many times that."}, "notes": ["The remaining notes are on the crystal's structure and ground state.", "r²SCAN puts Cu's and Ag's filled d levels too high, so such a compound's gap is typically 0.6 to 1.1 eV too narrow, and can close."], "values": {"gap_slope_with_pressure_meV_per_GPa": 31.9, "gap_slope_with_log_volume_eV": -1.77, "least_direct_gap_slope_with_log_volume_eV": -2.21, "hydrostatic_bulk_modulus_GPa": 55.6}, "structure": {"cell": {"a": 11.823, "b": 7.039, "c": 6.45}, "sites": [["Ag", "8b", 0.1553, 0.1472, 0], ["Ge", "4a", 0, 0.3411, 0.4718], ["S", "4a", 0, 0.3587, 0.8354], ["S", "8b", 0.1563, 0.196, 0.389]], "relaxed_in": "r²SCAN", "starting_structure": "a calculated one from the Materials Project"}, "ground_state": {"method": "r²SCAN", "program": "dft", "energy_above_hull_meV_per_atom": 0, "band_gap_eV": 0.94, "magnetic_order": "none"}, "notes_on_the_results": {"notes": ["With 2% less and more volume (steps of 0.02 in ln V), and the shape and atoms relaxed, the pressure changes by +1.15 and −1.08 GPa, which is a bulk modulus of 55.6 GPa. Each 1% of volume changes a by 0.54%, b by 0.18% and c by 0.28%.", "The r²SCAN gap changes by +37 meV when squeezed and by −34 meV when stretched, so dE/d ln V is −1.77 eV and dE/dP is 31.9 meV per GPa.", "The least direct gap changes by +44 meV when squeezed and by −45 meV when stretched, so its dE/d ln V is −2.21 eV and its dE/dP is 39.8 meV per GPa."]}, "run_times": {"this_property": ["r²SCAN relaxation in a fixed cell, 8 runs (12 atoms, 160 k-points): from 25 s (2 steps) to 1.8 min (7 steps) on 16 vCPUs, summing to 7.5 min.", "r²SCAN single point with band energies, 3 runs (12 atoms, 96 k-points): from 80 s (bands at 40 k-points) to 85 s (bands at 41 k-points) on 4 vCPUs (Intel Xeon), summing to 4.2 min.", "Together these used 2.3 vCPU-hours."]}}